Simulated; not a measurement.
{"formula": "ThO2", "space_group": "Fm-3m", "property": "an insulator's quasiparticle gap, as photoemission measures it", "method": {"name": "G₀W₀, starting from the crystal as relaxed in r²SCAN", "program": "dft", "settings": {"start": "HSE06"}, "as_run": ["G₀W₀ from HSE06, by the DFT code, on the structure that r²SCAN relaxed in the DFT code, with the screening's full dependence on frequency and without spin–orbit coupling or phonons."], "by_quantity": ["band gap, least direct gap: G₀W₀ from HSE06"], "in_general": "One step of many-body perturbation theory corrects a starting functional's band edges for screened exchange and correlation. Excitons, phonons and spin–orbit coupling, which usually lower absorption edges, are left out. Started from r²SCAN it averaged 0.1 eV above 24 simple solids' measured gaps, and started from HSE06 0.3, scattering by 0.2. From r²SCAN, shallow filled d levels left gaps too narrow, by 1.4 eV in CuCl and 0.5 in ZnO, probably partly because our basis is incomplete. The DFT code calculates the quasiparticle levels. Our own scripts extrapolate them in plane waves and k-points, interpolate the corrections onto the crystal's denser bands, and for heavy atoms may estimate spin–orbit coupling from its effect in r²SCAN."}, "notes": ["G₀W₀ from HSE06, by the DFT code, on the structure that r²SCAN relaxed in the DFT code, with the screening's full dependence on frequency and without spin–orbit coupling or phonons."], "caution": "Some of these results are doubtful; see the notes after them.", "values": {"band_gap_by_G₀W₀_from_HSE06_in_eV": 7.24, "least_direct_gap_by_G₀W₀_from_HSE06_in_eV": 7.36, "excess_of_the_least_direct_gap_over_the_band_gap_by_G₀W₀_from_HSE06_in_eV": 0.12}, "structure": {"cell": {"a": 5.602}, "sites": [["Th", "4a", 0, 0, 0], ["O", "8c", 0.25, 0.25, 0.25]], "relaxed_in": "r²SCAN", "starting_structure": "a measured one from the Crystallography Open Database"}, "notes_on_the_results": {"notes": ["Band gap by G₀W₀: 7.24 eV, indirect, from a point near k = (0.52, 0.52, 0) to Γ. The least direct gap is 7.36 eV, at a point near k = (0.6, 0.6, 0). In r²SCAN the conduction-band bottom is at a point near k = (0.66, 0.66, 0), where G₀W₀'s band is too near its own bottom to tell which is lower. Here k is in the reciprocal axes of the conventional cell.", "In HSE06, G₀W₀'s two edge states lie 6.85 eV apart. That is about 0.7 eV more than HSE06's gap, either because they aren't both HSE06's own band edges or because the figure is interpolated. With bare exact exchange in place of HSE06's exchange and correlation they would lie 14.7 eV apart, so screening takes back 7.5 eV. The quasiparticles' weights Z are 0.80 at the top and 0.86 at the bottom.", "Convergence: 125 k-points, with the screening and the empty bands cut off at 100 eV, give an unconverged 6.79 eV. Extrapolating the mesh, from 64 and 125 points, changes that by −0.01 eV. Extrapolating the basis, by runs with harder PAW files and cutoffs of up to 600 eV on a coarser mesh, from r²SCAN, changes it by +0.46 eV. An edge lies between the mesh's points, where the correction is interpolated. The numerical error is about ±0.10 eV, mostly from carrying the basis's effect from the coarser mesh to the edge states.", "Spin–orbit coupling changes r²SCAN's gap by under 0.02 eV."], "on_the_method": {"caveats": ["An edge lies between the mesh's points, where the correction is interpolated. The numerical error is about ±0.10 eV, mostly from carrying the basis's effect from the coarser mesh to the edge states."], "uncertainty_of_the_calculation": {"band gap": "0.1 eV"}}}, "run_times": {"this_calculation": ["G₀W₀@HSE06 quasiparticle energies with their ground state, 2 runs (3 atoms, 112 bands, 100 eV screening cutoff): 14 s (4×4×4 k-mesh) and 17 s (5×5×5 k-mesh) on 4 vCPUs (Intel Xeon).", "G₀W₀@r²SCAN quasiparticle energies with their ground state, 4 runs (3 atoms, 2×2×2 k-mesh): from 5 s (112 bands, 100 eV screening cutoff) to 41 s (1,479 bands, 600 eV screening cutoff) on 4 vCPUs (Intel Xeon), summing to 61 s.", "r²SCAN single point with band energies, 2 runs (3 atoms, 6×6×6 k-mesh): 4 s (bands at 12 k-points) and 4 s (bands at 5 k-points) on 4 vCPUs (Intel Xeon).", "r²SCAN+SOC single point with band energies (3 atoms, 6×6×6 k-mesh, with a search for the band edges over many further k-points): 4 s on 4 vCPUs (AMD EPYC).", "Together these used 6.9 vCPU-minutes."]}}